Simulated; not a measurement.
{"subject": "Diffusion of one Zn adatom at a close-packed step of Ni(100)", "series": ["Adatoms at a close-packed step of Ni(100), in which the adatom changes", "Zn adatoms at a close-packed step of metals' fcc (100) faces, in which the substrate's metal changes"], "substrate": "The cell has Ni₈₀ and one adatom, in 10.05 × 11.51 Å at 84°, and is 23.3 Å high. It was cut from the fcc crystal (a = 3.554 Å in RPBE), with close-packed rows along x, and its lowest 40 atoms are held. The slab is the vicinal (9 1 1) face, whose straight steps have no kinks and lie only four or five rows apart. In RPBE the slab's moments of over 0.3 μB are all parallel. The clean slab was relaxed in each semilocal method, also from one random shake, which found nothing lower by over 0.02 eV. No other reconstruction was tried, whatever the real face does.", "method": {"RPBE": "Plane-wave PAW in the DFT code, with a cutoff of 420 eV (the middle of a smooth one), 3 × 3 k-points centred on Γ, Gaussian smearing of 0.15 eV extrapolated to zero, and a dipole correction. Spin is collinear, with a free moment. Each site and saddle is converged to 0.03 eV/Å on DFT's own forces, and each saddle's DFT curvature along its path is negative or nearly zero, unless a doubt says otherwise. Forces had an SCF tolerance of 1e-6 eV an atom, which is looser than the default. Each energy had the default, and the program's search for lower electronic states. In a magnetic slab that search keeps the order of the slab's moments.", "r²SCAN+rVV10": "Converged in the same way at its own lattice constant (-2.5%), with a cutoff of 510 eV. Its points began at RPBE's, and it had no search of its own for other sites or paths.", "search": "The learned potential PET-OMat-S v1.0.0, corrected to this case's 38 RPBE points, proposed the structures. From 18 unlike places it found 5 sites and traced 6 paths between sites, and 1 exchange with one surface atom, of which DFT followed the lowest if it came within about 0.6 eV of the hops. Every energy here is DFT's, but which sites a saddle joins, and the stability of each point in other directions, rest on that corrected potential.", "left_out": "The energies have no zero-point or thermal part, and no spin–orbit coupling. The cell is neutral, and the surface has no defects but those named."}, "known_errors": ["Against 5 measured barriers along steps, r²SCAN+rVV10's median error is 35% (0.27 eV), and against 10 measured Ehrlich–Schwoebel barriers it is 0.15 eV (120% of their mean size), with 0.68 eV the worst. PBEsol's are 39% and 136%, and RPBE's 30% and 98%. Always guessing the median measured value would err by 18% and 0.05 eV (44%), so both miss our marks. It was noticed afterwards that one measured descent probably counts from a trap at the step's brink. Counted so, r²SCAN+rVV10's median error falls to 0.10 eV (85%), which still misses. Real steps have kinks, at which descent can be easier. On flat faces, mostly of metals, r²SCAN+rVV10's barriers have a median error of 26% against 87 measurements, which misses our mark of 20%.", "Against 26 measured adsorption energies of metal atoms, nearly all on metals, r²SCAN+rVV10's median error is 26% (0.53 eV; always guessing the measured median gives 15%), and it binds too strongly in 21. That misses our mark of 10%.", "A harder search from other starts, begun on another potential, was made for 7 random cases of this sort (1 slower one had not ended, and may do worse). It changed none of 27 barriers by over 0.03 eV, and 1 more had a value in only one of the searches. Rearranged structures are only met by chance, and it met one over 0.1 eV below the usual search's lowest in none of those cases.", "In 4 random cases at steps, one more layer with a finer k-mesh and more vacuum changed barriers by a mean of 0.02 eV (4% of their mean size) and at most 0.05 eV, and adsorption energies by a mean of 0.01 eV (1% or less of their mean size) and at most 0.01 eV. It changed one case's Ehrlich–Schwoebel barriers by more, from +0.09 to -0.06 eV by a hop, and from -0.07 to -0.16 by exchange. Wider terraces weren't tried. "], "meanings": "An adsorption energy is from the clean slab and the free atom, and is negative where the atom binds. The terrace's hop runs along the step, between the first and second rows behind the edge's own. A barrier for descending counts from the lowest site at the brink, or from the terrace's if the brink has none. An Ehrlich–Schwoebel barrier is the descent's saddle less that of the terrace's hop. In an exchange the adatom takes the place of an atom of the edge, and pushes it out to the step's foot. Exchange on the terrace and along the foot isn't covered, though on some (100) faces it is the terrace's easier move.", "energies_eV": {"barrier for hopping on the terrace": {"RPBE": 0.376, "r²SCAN+rVV10": 0.499}, "barrier for hopping along the step's foot": {"RPBE": 0.26, "r²SCAN+rVV10": 0.375}, "barrier for descending by a hop": {"RPBE": 0.469, "r²SCAN+rVV10": 0.747}, "Ehrlich–Schwoebel barrier, by a hop": {"RPBE": 0.129, "r²SCAN+rVV10": 0.405}, "barrier for descending by exchange": {"RPBE": 0.897, "r²SCAN+rVV10": 0.971}, "Ehrlich–Schwoebel barrier, by exchange": {"RPBE": 0.557, "r²SCAN+rVV10": 0.628}, "energy at the step's foot, from the terrace": {"RPBE": -0.316, "r²SCAN+rVV10": -0.318}, "adsorption energy at the step's foot": {"RPBE": -1.644, "r²SCAN+rVV10": -2.562}}, "rates_per_second": {"about": "At 25, 100, 250 and 400 °C, for crossing one copy of that saddle from the site that its barrier counts from, by transition-state theory with no tunnelling or recrossing. Every method takes RPBE's prefactors, which treat the adatom alone, on a held slab, as a quantum harmonic oscillator. The prefactors haven't been checked against measurements, and an error of 0.1 eV in a barrier changes a rate 49-fold at 25 °C and 5.6-fold at 400 °C.", "hopping on the terrace": {"prefactor": "3.6e12, 3.6e12, 3.6e12, 3.6e12 (from vibrations of 3.0, 3.0 and 4.4 THz at the site, and 2.5 and 4.4 THz across the saddle)", "RPBE": "1.6e6, 3.0e7, 8.6e8, 5.5e9", "r²SCAN+rVV10": "1.3e4, 6.6e5, 5.6e7, 6.6e8"}, "hopping along the step's foot": {"prefactor": "3.2e12, 3.2e12, 3.2e12, 3.2e12 (from vibrations of 2.7, 3.7 and 4.5 THz at the site, and 2.9 and 4.8 THz across the saddle)", "RPBE": "1.3e8, 9.8e8, 1.0e10, 3.6e10", "r²SCAN+rVV10": "1.5e6, 2.8e7, 7.8e8, 5.0e9"}, "descending by a hop": {"prefactor": "4.5e12, 4.4e12, 4.4e12, 4.4e12 (from vibrations of 2.9, 3.0 and 4.4 THz at the site, and 2.2 and 4.0 THz across the saddle)", "RPBE": "5.3e4, 2.1e6, 1.3e8, 1.4e9", "r²SCAN+rVV10": "1.1e0, 3.6e2, 2.8e5, 1.1e7"}, "descending by exchange": {"prefactor": "3.6e12, 3.6e12, 3.6e12, 3.6e12 (assumed to be that for hopping on the terrace, so these rates may be tenfold off or more)", "RPBE": "2.5e-3, 2.8e0, 8.2e3, 6.9e5", "r²SCAN+rVV10": "1.4e-4, 2.8e-1, 1.6e3, 1.9e5"}}, "sites_and_saddles_in_RPBE": {"terrace site": {"nearest_neighbours_A": "3 Ni at 2.48, 1 Ni at 2.49", "distance_beyond_the_edge's_row_A": -3.72, "height_over_the_edge's_row_A": 1.79, "most_displaced_atom_of_the_slab": "Ni, by 0.03 Å", "adatom's_Bader_charge_e": 0.19, "adatom's_Hirshfeld_moment_muB_along_the_top_layer's": -0.04, "change_in_the_work_function_eV": -0.23, "atoms_around_the_adatom_A": "Zn 0.00 0.00 0.00; Ni -1.27 -0.99 -1.88; Ni 1.28 -0.99 -1.88; Ni -1.27 1.51 -1.51; Ni 1.28 1.51 -1.51; Ni 0.00 0.52 -3.41"}, "saddle on the terrace": {"energy_over_the_terrace_site_eV": 0.376, "nearest_neighbours_A": "1 Ni at 2.40, 1 Ni at 2.41", "distance_beyond_the_edge's_row_A": -3.71, "height_over_the_edge's_row_A": 2.08, "most_displaced_atom_of_the_slab": "Ni, by 0.03 Å", "adatom's_Bader_charge_e": 0.19, "adatom's_Hirshfeld_moment_muB_along_the_top_layer's": 0.02, "change_in_the_work_function_eV": -0.31, "adatom's_rough_share_of_the_motion_along_the_path": 0.98, "atoms_around_the_adatom_A": "Zn 0.00 0.00 0.00; Ni 0.00 1.56 -1.83; Ni 0.00 -0.96 -2.21; Ni 2.51 1.52 -1.81; Ni -2.51 1.53 -1.81; Ni -2.51 -0.94 -2.18; Ni 2.51 -0.94 -2.18; Ni 1.26 0.55 -3.72; Ni -1.26 0.56 -3.72"}, "site at the brink": {"energy_over_the_terrace_site_eV": 0.036, "nearest_neighbours_A": "2 Ni at 2.48, 2 Ni at 2.49", "distance_beyond_the_edge's_row_A": -1.22, "height_over_the_edge's_row_A": 1.76, "most_displaced_atom_of_the_slab": "Ni, by 0.03 Å", "adatom's_Bader_charge_e": 0.18, "adatom's_Hirshfeld_moment_muB_along_the_top_layer's": -0.05, "change_in_the_work_function_eV": -0.23, "atoms_around_the_adatom_A": "Zn 0.00 0.00 0.00; Ni 1.28 -1.00 -1.88; Ni -1.28 -1.00 -1.88; Ni 1.27 1.50 -1.53; Ni -1.27 1.50 -1.54; Ni 0.00 0.53 -3.40"}, "saddle of the descent by a hop": {"energy_over_the_terrace_site_eV": 0.505, "nearest_neighbours_A": "2 Ni at 2.44", "distance_beyond_the_edge's_row_A": 0.74, "height_over_the_edge's_row_A": 1.96, "most_displaced_atom_of_the_slab": "Ni, by 0.02 Å", "adatom's_Bader_charge_e": 0.17, "adatom's_Hirshfeld_moment_muB_along_the_top_layer's": 0.01, "change_in_the_work_function_eV": -0.34, "adatom's_rough_share_of_the_motion_along_the_path": 1.0, "atoms_around_the_adatom_A": "Zn 0.00 0.00 0.00; Ni -1.27 -0.43 -2.04; Ni 1.27 -0.43 -2.04; Ni 0.00 1.14 -3.44; Ni 1.26 -2.88 -2.39; Ni -1.26 -2.88 -2.39; Ni 0.00 -1.38 -3.91"}, "saddle of the descent by exchange": {"energy_over_the_terrace_site_eV": 0.933, "nearest_neighbours_A": "1 Ni at 2.34, 1 Ni at 2.40, 1 Ni at 2.44, 1 Ni at 2.69", "distance_beyond_the_edge's_row_A": -0.81, "height_over_the_edge's_row_A": 1.28, "most_displaced_atom_of_the_slab": "Ni, by 1.26 Å, with its neighbours 1 Ni at 2.33, 1 Ni at 2.34, 1 Zn at 2.40, 1 Ni at 2.64, 1 Ni at 2.77 Å", "adatom's_Bader_charge_e": 0.18, "adatom's_Hirshfeld_moment_muB_along_the_top_layer's": -0.06, "change_in_the_work_function_eV": -0.16, "adatom's_rough_share_of_the_motion_along_the_path": 0.45, "atoms_around_the_adatom_A": "Zn 0.00 0.00 0.00; Ni -0.75 -1.64 -1.50; Ni -0.68 2.19 -0.72; Ni 1.85 1.13 -1.12; Ni 1.79 -1.41 -1.43; Ni 0.54 0.06 -2.93; Ni -3.04 1.06 -1.11; Ni -1.91 0.05 -2.96; Ni 0.61 2.57 -2.62; Ni -3.20 -1.43 -1.48; Ni -1.93 2.57 -2.64; Ni 0.58 -2.44 -3.37"}, "site at the step's foot": {"energy_over_the_terrace_site_eV": -0.316, "nearest_neighbours_A": "2 Ni at 2.49, 1 Ni at 2.52, 2 Ni at 2.54", "distance_beyond_the_edge's_row_A": 2.54, "height_over_the_edge's_row_A": 0.11, "most_displaced_atom_of_the_slab": "Ni, by 0.04 Å", "adatom's_Bader_charge_e": 0.23, "adatom's_Hirshfeld_moment_muB_along_the_top_layer's": -0.06, "change_in_the_work_function_eV": -0.12, "atoms_around_the_adatom_A": "Zn 0.00 0.00 0.00; Ni 1.29 -0.93 -1.92; Ni -1.29 -0.93 -1.91; Ni 0.00 -2.48 -0.48; Ni 1.26 1.55 -1.56; Ni -1.26 1.56 -1.56; Ni 0.00 0.57 -3.48; Ni -2.51 -2.49 -0.49; Ni 2.51 -2.49 -0.49"}, "saddle along the step's foot": {"energy_over_the_terrace_site_eV": -0.057, "nearest_neighbours_A": "1 Ni at 2.37, 1 Ni at 2.54, 2 Ni at 2.63", "distance_beyond_the_edge's_row_A": 2.33, "height_over_the_edge's_row_A": 0.39, "most_displaced_atom_of_the_slab": "Ni, by 0.13 Å", "adatom's_Bader_charge_e": 0.23, "adatom's_Hirshfeld_moment_muB_along_the_top_layer's": -0.06, "change_in_the_work_function_eV": -0.14, "adatom's_rough_share_of_the_motion_along_the_path": 0.97, "atoms_around_the_adatom_A": "Zn 0.00 0.00 0.00; Ni 0.00 -0.70 -2.27; Ni 0.00 1.78 -1.80; Ni 1.24 -2.20 -0.72; Ni -1.24 -2.20 -0.72; Ni 2.52 -0.65 -2.13; Ni -2.52 -0.65 -2.13; Ni 2.50 1.80 -1.83; Ni -2.50 1.80 -1.83; Ni 1.26 0.83 -3.74; Ni -1.26 0.83 -3.74; Ni 0.00 -3.19 -2.60"}}, "clean_surface": {"work_function_eV": {"RPBE": 4.63, "r²SCAN+rVV10": 4.88}, "largest_Hirshfeld_moment_of_an_atom_muB": {"RPBE": 0.78, "r²SCAN+rVV10": 0.92}}, "free_atom": {"moment_muB": {"RPBE": 0.0, "r²SCAN+rVV10": 0.0}}, "run_times": ["r²SCAN+rVV10 relaxation of a bulk metal in the DFT code (1 atoms): 9 s on 8 vCPUs (AMD EPYC).", "r²SCAN+rVV10 relaxation of a clean slab (80 atoms): 1,338 s on 16 vCPUs (Intel Xeon).", "RPBE relaxation of a bulk metal in the DFT code (1 atoms): 8 s on 8 vCPUs (AMD EPYC).", "RPBE relaxation of a clean slab, 2 runs (80 atoms): 109 to 387 s each on 16 vCPUs (Intel Xeon 6975P-C).", "search for sites and paths on the learned potential PET-OMat-S v1.0.0 (81 atoms): 152 s on 8 vCPUs (AMD EPYC).", "RPBE single points that steer the search in the DFT code, 6 runs (81 atoms): 11 to 25 s each on one H100.", "search for sites and paths on the learned potential PET-OMat-S v1.0.0, corrected to the DFT points so far, 4 runs (81 atoms): 180 to 225 s each on 8 vCPUs (AMD EPYC, Intel Xeon).", "RPBE points that settle a minimum, and its search for lower states, in the DFT code, 4 runs (81 atoms): 28 to 44 s each on one H100.", "RPBE points that settle a saddle, and its search for lower states, in the DFT code, 6 runs (81 atoms): 28 to 85 s each on one H100.", "RPBE single point of a clean slab, with the search for lower states, in the DFT code (80 atoms): 491 s on 16 vCPUs (AMD EPYC 9755).", "RPBE states of a free atom in the DFT code (1 atoms): 7 s on 8 vCPUs (AMD EPYC).", "RPBE single points for the adatom's vibrations in the DFT code, 6 runs (81 atoms): 29 to 39 s each on one H100.", "r²SCAN+rVV10 single point of a clean slab, with the search for lower states, in the DFT code (80 atoms): 1,713 s on 16 vCPUs (Intel Xeon).", "r²SCAN+rVV10 states of a free atom in the DFT code (1 atoms): 29 s on 8 vCPUs (AMD EPYC).", "r²SCAN+rVV10 points that settle a minimum, and its search for lower states, in the DFT code, 3 runs (81 atoms): 43 to 51 s each on one H100.", "r²SCAN+rVV10 points that settle a saddle, and its search for lower states, in the DFT code, 4 runs (81 atoms): 52 to 71 s each on one H100."]}